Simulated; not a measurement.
{"series": "Knocking atoms off hydroxylated monoclinic ZrO₂(-111), with 2.3 terminal OH, 2.3 bridging OH and 2.3 H₂O per nm², along the normal", "what_changes": "the kicked atoms", "about": "These values are gathered from the members' own records, and the series may have further members that aren't given here. A pair of members is compared in the methods that have both. The methods disagree on it if two put it in opposite orders, each by more than any stated margin, and it's otherwise too close to tell if one is within that margin. Signs are counted likewise. A percentage is null where the mean size is within the margin. Agreement between methods doesn't show that they're right.", "quantities": [{"quantity": "the least kick that takes it off, in eV", "methods_and_checks": ["Molecular dynamics in r²SCAN in VASP, on few k-points, with each threshold found to within 3%. Where surfaces are compared, each has one site, chosen for its few bonds to the host, and beside a foreign atom if any is. It needn't be the easiest site. A group's atoms all get the same velocity, and the threshold for a recoil of just one of them could be quite different. A sample was searched again in other functionals. Three thresholds in r²SCAN were checked against electron-beam damage. A threshold's largest part is the energy to free an atom, which was checked by 24 elements' cohesive energies, without zero-point or spin–orbit terms. In r²SCAN those are a mean of 0.36 eV (6%) off, and the differences between elements 0.51 eV (25%), of which 94% have the right sign. The three thresholds meet the marks that were set beforehand, and those differences miss theirs, of 20%. Neither check has a surface of this sort, so it's unchecked."], "members": [{"member": "H₂O from atom 134, with 1 bond to Zr", "note": "Its own record lists doubts.", "r²SCAN": 1.44}, {"member": "Zr from atom 114, with 6 bonds to O", "note": "ZrO(OH)₂ leaves. Its own record lists doubts.", "r²SCAN": 19.5}]}, {"quantity": "the frozen removal energy, in eV", "methods_and_checks": ["In VASP, on few k-points. The energy to take the kicked atoms far away with every atom frozen, theirs and the slab's, as single points on the r²SCAN structure. The slab and the free atoms are each neutral, and each the lowest that a few starting spins led to. The other methods start from r²SCAN's electronic states, and only rVV10 has long-range dispersion. Nothing relaxes, so it's more than a desorption energy. It can't be measured."], "members": [{"member": "H₂O from atom 134, with 1 bond to Zr", "note": "Its own record lists doubts.", "r²SCAN": 1.56, "r²SCAN+rVV10": 1.71, "PBEsol": 1.56, "RPBE": 0.96, "HSE06": 1.42}, {"member": "Zr from atom 114, with 6 bonds to O", "note": "Its own record lists doubts.", "r²SCAN": 23.61, "r²SCAN+rVV10": 23.96, "PBEsol": 24.09, "RPBE": 21.71, "HSE06": 24.03}], "agreement": {"margin": 0.1, "all methods": {"on_each_member's_sign": {"agree": 2, "disagree": 0}, "on_each_pair's_order": {"agree": 1, "disagree": 0}}, "r²SCAN+rVV10 against r²SCAN": {"on_each_member's_sign": {"agree": 2, "disagree": 0}, "on_each_pair's_order": {"agree": 1, "disagree": 0}, "mean_difference": 0.25, "mean_absolute_difference_as_percent_of_the_mean_size": 2.0, "mean_absolute_difference_in_changes_between_members_as_percent_of_their_mean_size": 0.9}, "PBEsol against r²SCAN": {"on_each_member's_sign": {"agree": 2, "disagree": 0}, "on_each_pair's_order": {"agree": 1, "disagree": 0}, "mean_difference": 0.24, "mean_absolute_difference_as_percent_of_the_mean_size": 1.9, "mean_absolute_difference_in_changes_between_members_as_percent_of_their_mean_size": 2.2}, "RPBE against r²SCAN": {"on_each_member's_sign": {"agree": 2, "disagree": 0}, "on_each_pair's_order": {"agree": 1, "disagree": 0}, "mean_difference": -1.25, "mean_absolute_difference_as_percent_of_the_mean_size": 9.9, "mean_absolute_difference_in_changes_between_members_as_percent_of_their_mean_size": 5.9}, "HSE06 against r²SCAN": {"on_each_member's_sign": {"agree": 2, "disagree": 0}, "on_each_pair's_order": {"agree": 1, "disagree": 0}, "mean_difference": 0.14, "mean_absolute_difference_as_percent_of_the_mean_size": 2.2, "mean_absolute_difference_in_changes_between_members_as_percent_of_their_mean_size": 2.5}}}]}